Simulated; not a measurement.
{"formula": "Hf4TiN4", "space_group": "I4/m", "property": "Bader charges", "method": {"name": "r²SCAN, with Bader's analysis of the density", "program": "our DFT code", "known_error": "In our tests on over 100 crystals, our DFT code's and VASP's mean charges of an element differed by 0.01 e in the median, and by about 0.3 e at most, in perchlorates, where our DFT code's match a calculation with all the electrons."}, "notes": ["A Bader charge is not an oxidation state: in a salt it's usually smaller, and in an alloy it also counts how the atoms share the space.", "Our own script averages the atoms' charges, and gives any maximum of the density on a bond between two like atoms of a non-metal or metalloid to those atoms.", "Electrons between the atoms, as in an electride, count as an atom's unless the density has a maximum there.", "The values leave out spin–orbit coupling."], "caution": "The crystal's structure or ground state is in some doubt; see the notes after the results.", "values": {"mean_charges_e": {"Hf": 1.74, "Ti": 1.06, "N": -2.0}, "mean_basin_volumes_Å3": {"Hf": 12.9, "Ti": 12.6, "N": 12.0}}, "structure": {"cell": {"a": 7.014, "c": 4.55}, "sites": [["Hf", "8h", 0.1961, 0.3943, 0], ["Ti", "2a", 0, 0, 0], ["N", "8h", 0.0979, 0.7018, 0]], "relaxed_in": "r²SCAN", "starting_structure": "a calculated one from the Alexandria database"}, "ground_state": {"method": "r²SCAN", "program": "our DFT code", "energy_above_hull_meV_per_atom": 53, "magnetic_order": "ferromagnetic", "kind_of_order_is_decided_in_this_method": false}, "notes_on_the_results": {"notes": ["The remaining notes are on the crystal's structure and ground state.", "The magnetic order is undecided, since the lowest states are too close to rank with confidence. DFT often gives a metal weak moments that the real one lacks, so this one's may not be real."]}, "run_times": {"this_property": ["Our DFT code, r²SCAN single point with Bader charges (9 atoms, 768 k-points, spin-polarised): 67 s on 16 vCPUs (AMD EPYC)."]}}